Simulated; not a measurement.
{"formula": "Sc4Mg5Zr4", "space_group": "I4/m", "property": "magnetic moments under pressure", "method": {"name": "r²SCAN, from cells of slightly less and more volume with the shape and atoms relaxed, at 0 K", "program": "dft", "known_error": "In our tests of r²SCAN on three strongly magnetic metals, the net moment's fall with pressure was within 12% of the measured one in two of them, but three times too small in YFe₂, and in 29 crystals whose d ln m/d ln V was 1 or more, another meta-GGA found no magnetic order in half, and typically differed by a factor of two in the rest."}, "notes": ["The remaining notes are on the crystal's structure and ground state.", "r²SCAN can give a metal moments that are too large, or that the real one lacks, and can choose the wrong order."], "caution": "Some of these results are doubtful; see the notes after them.", "values": {"log_moment_slope_with_log_volume": 1.25, "hydrostatic_bulk_modulus_GPa": 56.1}, "structure": {"cell": {"a": 13.531, "c": 3.336}, "sites": [["Sc", "8h", 0.1467, 0.248, 0], ["Mg", "2a", 0, 0, 0], ["Mg", "8h", 0.3209, 0.4517, 0], ["Zr", "8h", 0.0503, 0.6249, 0]], "relaxed_in": "r²SCAN", "starting_structure": "a calculated one from the Alexandria database"}, "ground_state": {"method": "r²SCAN", "program": "dft", "energy_above_hull_meV_per_atom": 67, "magnetic_order": "ferromagnetic", "kind_of_order_is_decided_in_this_method": false}, "notes_on_the_results": {"notes": ["With 2% less and more volume (steps of 0.02 in ln V), and the shape and atoms relaxed, in the same magnetic order, the pressure changes by +1.17 and −1.08 GPa, which is a bulk modulus of 56.1 GPa. Each 1% of volume changes a by 0.37% and c by 0.25%.", "The integral of the spin density's size, which is 0.28 μB per atom, changes by −2.64% when squeezed and by +2.36% when stretched, so d ln m/d ln V is 1.25. The net moment changes by −0.077 and +0.069 μB per formula unit.", "Its elastic constants didn't settle whether the structure is mechanically stable, and these results are for it with its symmetry kept.", "The remaining notes are on the crystal's structure and ground state.", "The magnetic order is undecided, since the lowest states are too close to rank with confidence."]}, "run_times": {"this_property": ["r²SCAN relaxation in a fixed cell, 7 runs (13 atoms, 324 k-points, spin-polarised): from 49 s (1 step) to 97 s (4 steps) on 16 vCPUs, summing to 8.3 min."]}}